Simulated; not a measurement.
{"material": "amorphous Ta₀.₉Al₀.₁O₂.₄ on Ge", "family": "amorphous insulators on silicon, germanium and other cubic channels", "design": {"channel": "Ge", "host": "Ta", "guest": "Al", "share": 0.1, "nitrogen": 0}, "what": "one periodic stack of amorphous Ta₀.₉Al₀.₁O₂.₄ and Ge(001), with two interfaces", "formula": "Al4Ta32Ge88O102", "method": "A stack is periodic, with two abrupt interfaces on Ge(001), and has no native oxide, interlayer, hydrogen or fixed charge. The insulator has just enough extra anions to take the electrons of the faces' cut bonds. The insulator was melted and quenched between the faces by the learned potential PET-MAD, with every mass set to 25 u, under restraints that keep the channel whole, its back bonds free of anions, the anions apart and the film unpolarised. Then r²SCAN relaxed it for up to about eight steps at one k-point, with the channel's inner planes held, and lined up the two sides by the potentials at their atoms. The insulator's edges are medians over 6 cells of the glass alone, which PET-MAD quenched and r²SCAN relaxed. They are from PBE0 with 1/ε∞ of exact exchange, in one snapshot of PET-MAD's zero-point and 300 K vibrations. The channel's edges are HSE06's at r²SCAN's lattice, with the valence edge raised as spin–orbit coupling raises r²SCAN's. The code is our DFT code, but for the channel's lattice and spin–orbit shift and the glass's ε∞, which are VASP's.", "check_against_measurements": {"summary": "This method failed its check, against internal photoemission from one group on 12 channels and photoemission from seven groups on silicon. Between channels, a change in the insulator's conduction edge over the channel's valence edge was 0.68 eV off (root mean square), where 0.5 was allowed and predicting no change gives 0.70. A change of insulator was 0.69 eV off for electrons, against 0.64, and 0.87 for holes, against 0.92. Without silica, both were about twice as far off as predicting no change. Against internal photoemission, the conduction edges of insulators other than silica lay 0.5 eV too low on silicon, on average, and 0.5 eV too high on germanium. Barriers for holes were 0.7 eV too high on average, and Al₂O₃'s and HfO₂'s on silicon 0.9 to 2.3 eV too high. Nine of the alloy channels weren't compared, SiGe among them. The channel's gap, which the barrier for electrons subtracts, is unchecked, as are the density, the permittivity and the bonds.", "properties": {}}, "caveats": ["The potential feels no long-range field, and it sets where the ions near the interface end up, and so the interface's dipole. Melting eight pairs again in r²SCAN moved their mean barriers by up to 0.7 eV, and the standard errors leave that out.", "A stack has a gap if r²SCAN gives it over 0.3 eV at its one k-point. The others are averaged in, and the mean is unsound if they are the majority.", "By our own rule, a cell is partly crystallised if its cations' strongest Bragg peak is over half a perfect crystal's. Glassy ones have 0.15 to 0.4 of it, and some lie between.", "The hybrid's gaps of these glasses can miss those of real films by about 2 eV either way. Silica's is 9.9 eV against a measured 8.9 (Afanas'ev and Stesmans, 2000)."], "this_stack": {"electron_barrier_ev": 1.634, "hole_barrier_ev": 3.494, "r2scan_gap_at_one_k_point_ev": 0.804}, "mean_of_all_stacks": {"electron_barrier_ev": 1.615, "hole_barrier_ev": 3.513, "percent_with_a_gap": 90.0}, "partly_crystallised": false, "strongest_bragg_peak_of_the_cations": 0.175, "mean_atom_of_the_channel_faces": {"bonds_to_insulator_anions": 2.125, "bonds_to_insulator_cations": 0.0, "bonds_along_the_face": 0.0, "share_with_under_four_bonds": 0.0}, "largest_force_left_ev_angstrom": 0.129, "quench_ps": 13.8, "structure_from_learned_potential": {"lattice_angstrom": [[11.361, 0.0, 0.0], [0.0, 11.361, 0.0], [0.0, 0.0, 34.701]], "sites_fractional": [["Ge", 0.9627, 0.9597, 0.4106], ["Ge", 0.2641, 0.2527, 0.4124], ["Ge", 0.0423, 0.5438, 0.4163], ["Ge", 0.2488, 0.7477, 0.4014], ["Ge", 0.4519, 0.9551, 0.416], ["Ge", 0.7244, 0.2299, 0.4111], ["Ge", 0.5434, 0.5609, 0.4133], ["Ge", 0.7578, 0.7559, 0.4015], ["Ge", 0.1247, 0.3781, 0.3746], ["Ge", 0.3748, 0.1159, 0.3715], ["Ge", 0.1161, 0.8756, 0.3667], ["Ge", 0.3852, 0.624, 0.3668], ["Ge", 0.6264, 0.3885, 0.3739], ["Ge", 0.864, 0.1157, 0.3703], ["Ge", 0.6133, 0.8792, 0.3698], ["Ge", 0.8907, 0.6229, 0.3689], ["Ge", 0.9977, 0.2499, 0.3316], ["Ge", 0.2478, 0.0018, 0.3283], ["Ge", 0.9998, 0.7494, 0.3258], ["Ge", 0.2508, 0.4948, 0.3295], ["Ge", 0.5016, 0.2522, 0.3313], ["Ge", 0.7432, 0.9977, 0.3276], ["Ge", 0.5011, 0.7524, 0.3264], ["Ge", 0.7552, 0.4999, 0.3296], ["Ge", 0.125, 0.125, 0.2865], ["Ge", 0.375, 0.375, 0.2865], ["Ge", 0.125, 0.625, 0.2865], ["Ge", 0.375, 0.875, 0.2865], ["Ge", 0.625, 0.125, 0.2865], ["Ge", 0.875, 0.375, 0.2865], ["Ge", 0.625, 0.625, 0.2865], ["Ge", 0.875, 0.875, 0.2865], ["Ge", 0.0, 0.0, 0.2455], ["Ge", 0.25, 0.25, 0.2455], ["Ge", 0.0, 0.5, 0.2455], ["Ge", 0.25, 0.75, 0.2455], ["Ge", 0.5, 0.0, 0.2455], ["Ge", 0.75, 0.25, 0.2455], ["Ge", 0.5, 0.5, 0.2455], ["Ge", 0.75, 0.75, 0.2455], ["Ge", 0.125, 0.375, 0.2046], ["Ge", 0.375, 0.125, 0.2046], ["Ge", 0.125, 0.875, 0.2046], ["Ge", 0.375, 0.625, 0.2046], ["Ge", 0.625, 0.375, 0.2046], ["Ge", 0.875, 0.125, 0.2046], ["Ge", 0.625, 0.875, 0.2046], ["Ge", 0.875, 0.625, 0.2046], ["Ge", 0.0, 0.25, 0.1637], ["Ge", 0.25, 0.0, 0.1637], ["Ge", 0.0, 0.75, 0.1637], ["Ge", 0.25, 0.5, 0.1637], ["Ge", 0.5, 0.25, 0.1637], ["Ge", 0.75, 0.0, 0.1637], ["Ge", 0.5, 0.75, 0.1637], ["Ge", 0.75, 0.5, 0.1637], ["Ge", 0.125, 0.125, 0.1228], ["Ge", 0.375, 0.375, 0.1228], ["Ge", 0.125, 0.625, 0.1228], ["Ge", 0.375, 0.875, 0.1228], ["Ge", 0.625, 0.125, 0.1228], ["Ge", 0.875, 0.375, 0.1228], ["Ge", 0.625, 0.625, 0.1228], ["Ge", 0.875, 0.875, 0.1228], ["Ge", 0.0058, 0.9936, 0.0808], ["Ge", 0.2496, 0.2487, 0.0806], ["Ge", 0.9944, 0.5096, 0.0835], ["Ge", 0.2462, 0.7573, 0.0826], ["Ge", 0.4946, 0.0065, 0.0805], ["Ge", 0.7482, 0.2517, 0.0823], ["Ge", 0.5029, 0.5024, 0.0819], ["Ge", 0.7461, 0.7564, 0.0808], ["Ge", 0.1244, 0.3867, 0.0462], ["Ge", 0.3766, 0.1333, 0.0353], ["Ge", 0.1575, 0.9017, 0.0386], ["Ge", 0.3845, 0.6413, 0.0451], ["Ge", 0.634, 0.3857, 0.0411], ["Ge", 0.8745, 0.1239, 0.0439], ["Ge", 0.6277, 0.8914, 0.0405], ["Ge", 0.879, 0.6387, 0.0413], ["Ge", 0.9764, 0.2804, 0.0107], ["Ge", 0.3292, 0.0144, 0.9748], ["Ge", 0.0283, 0.7579, 0.0072], ["Ge", 0.2734, 0.4966, 0.0104], ["Ge", 0.5228, 0.2556, 0.9991], ["Ge", 0.7325, 0.0361, 0.9985], ["Ge", 0.4898, 0.7801, 0.0021], ["Ge", 0.7778, 0.4935, 0.0003], ["Ta", 0.8759, 0.9355, 0.8275], ["O", 0.5912, 0.1234, 0.6599], ["O", 0.4027, 0.1577, 0.8641], ["O", 0.2876, 0.2798, 0.666], ["O", 0.8302, 0.1766, 0.6909], ["Ta", 0.1032, 0.1156, 0.4889], ["O", 0.0533, 0.2197, 0.9707], ["O", 0.3825, 0.395, 0.9927], ["Ta", 0.683, 0.0904, 0.7025], ["O", 0.5716, 0.7418, 0.9617], ["Ta", 0.9744, 0.2546, 0.6982], ["O", 0.3649, 0.0624, 0.6737], ["Ta", 0.9715, 0.6483, 0.8547], ["O", 0.23, 0.199, 0.8105], ["O", 0.9969, 0.3315, 0.6499], ["O", 0.5731, 0.7461, 0.8785], ["O", 0.8033, 0.9522, 0.6926], ["O", 0.7221, 0.8806, 0.8421], ["O", 0.8546, 0.8563, 0.4281], ["O", 0.2478, 0.2487, 0.5399], ["Ta", 0.8502, 0.218, 0.5023], ["O", 0.1086, 0.3708, 0.7156], ["Al", 0.5136, 0.8369, 0.7157], ["Ta", 0.585, 0.4013, 0.8497], ["O", 0.2666, 0.5441, 0.7958], ["O", 0.3492, 0.4003, 0.7427], ["O", 0.1701, 0.9862, 0.856], ["O", 0.9531, 0.1005, 0.5203], ["O", 0.8201, 0.7047, 0.7251], ["O", 0.0416, 0.8395, 0.7197], ["O", 0.2458, 0.3134, 0.9295], ["O", 0.9409, 0.7757, 0.8226], ["O", 0.5439, 0.0467, 0.8176], ["O", 0.035, 0.0123, 0.4531], ["O", 0.5226, 0.3392, 0.8035], ["Ta", 0.4363, 0.2059, 0.6545], ["O", 0.9358, 0.9222, 0.8825], ["O", 0.3031, 0.7608, 0.8409], ["Ta", 0.5076, 0.1716, 0.9045], ["O", 0.2233, 0.1691, 0.4541], ["O", 0.5905, 0.9677, 0.7238], ["O", 0.6378, 0.2112, 0.7367], ["O", 0.1056, 0.1764, 0.8866], ["O", 0.9291, 0.2787, 0.7533], ["O", 0.905, 0.2751, 0.9065], ["O", 0.6039, 0.4705, 0.7425], ["Ta", 0.5664, 0.9256, 0.8538], ["O", 0.0034, 0.0299, 0.8067], ["O", 0.4844, 0.2871, 0.4928], ["O", 0.3708, 0.356, 0.4283], ["O", 0.6074, 0.1644, 0.4368], ["Ta", 0.696, 0.606, 0.7509], ["O", 0.4207, 0.1858, 0.7575], ["O", 0.5894, 0.7108, 0.7287], ["O", 0.2269, 0.8401, 0.6728], ["O", 0.0851, 0.6458, 0.9766], ["O", 0.4763, 0.8401, 0.665], ["Ta", 0.3957, 0.1274, 0.8062], ["O", 0.1547, 0.6507, 0.4288], ["O", 0.0314, 0.2708, 0.4853], ["O", 0.6968, 0.1454, 0.5117], ["O", 0.6525, 0.2631, 0.8803], ["Ta", 0.1011, 0.1341, 0.8342], ["O", 0.7239, 0.5444, 0.9563], ["O", 0.7813, 0.9866, 0.952], ["O", 0.8648, 0.3659, 0.5224], ["O", 0.6784, 0.6383, 0.8024], ["O", 0.4869, 0.9948, 0.464], ["Ta", 0.1984, 0.7758, 0.7258], ["Ta", 0.5104, 0.3295, 0.7422], ["Al", 0.346, 0.8334, 0.7928], ["O", 0.4133, 0.2001, 0.602], ["Al", 0.5641, 0.6823, 0.8323], ["O", 0.0588, 0.4575, 0.9177], ["O", 0.1905, 0.6124, 0.721], ["O", 0.1947, 0.7966, 0.7778], ["Ta", 0.9134, 0.3962, 0.7907], ["O", 0.8303, 0.9207, 0.7731], ["O", 0.6381, 0.1506, 0.9846], ["Ta", 0.6283, 0.6385, 0.922], ["O", 0.3432, 0.8457, 0.428], ["O", 0.4599, 0.3626, 0.8844], ["O", 0.6593, 0.5281, 0.8771], ["O", 0.8148, 0.0883, 0.8483], ["O", 0.0706, 0.4471, 0.7853], ["O", 0.5063, 0.2966, 0.9482], ["O", 0.5014, 0.3254, 0.6868], ["O", 0.3345, 0.9569, 0.5957], ["O", 0.4878, 0.5499, 0.9331], ["Ta", 0.8695, 0.8671, 0.9282], ["Ta", 0.0794, 0.2932, 0.9233], ["O", 0.1784, 0.1405, 0.6037], ["O", 0.1992, 0.0355, 0.5258], ["Ta", 0.257, 0.8987, 0.8907], ["Ta", 0.8205, 0.2429, 0.8624], ["Ta", 0.1364, 0.6072, 0.9258], ["O", 0.6053, 0.0404, 0.893], ["O", 0.6594, 0.6593, 0.4278], ["Ta", 0.2265, 0.4105, 0.548], ["O", 0.8352, 0.5014, 0.7592], ["Ta", 0.381, 0.4228, 0.9339], ["Ta", 0.5455, 0.1338, 0.4892], ["O", 0.8834, 0.3842, 0.9875], ["O", 0.1268, 0.6095, 0.8561], ["O", 0.8249, 0.2495, 0.4499], ["O", 0.2105, 0.7529, 0.9125], ["O", 0.08, 0.4759, 0.5382], ["O", 0.7647, 0.7507, 0.9187], ["O", 0.1977, 0.3879, 0.6021], ["Ta", 0.3021, 0.5969, 0.8435], ["O", 0.4774, 0.5474, 0.4597], ["O", 0.7579, 0.3533, 0.8245], ["O", 0.978, 0.684, 0.908], ["O", 0.3765, 0.4736, 0.5358], ["O", 0.4979, 0.811, 0.8111], ["Ta", 0.3076, 0.1015, 0.5633], ["Ta", 0.1978, 0.4632, 0.7476], ["O", 0.0878, 0.152, 0.6828], ["O", 0.2282, 0.4157, 0.4861], ["Ta", 0.3899, 0.4208, 0.4806], ["Ta", 0.8772, 0.8556, 0.7267], ["O", 0.9043, 0.5133, 0.8387], ["Ta", 0.3471, 0.9209, 0.6483], ["O", 0.4697, 0.5577, 0.8379], ["O", 0.9769, 0.5077, 0.4594], ["O", 0.9708, 0.2589, 0.8311], ["O", 0.2841, 0.5222, 0.8936], ["O", 0.2277, 0.9843, 0.9365], ["O", 0.4327, 0.0843, 0.9434], ["Al", 0.9999, 0.4214, 0.4994], ["O", 0.9666, 0.8491, 0.9706], ["O", 0.3728, 0.8673, 0.9843], ["O", 0.2594, 0.536, 0.9604], ["O", 0.3286, 0.9859, 0.7976], ["O", 0.446, 0.0896, 0.5329], ["Ta", 0.1511, 0.2648, 0.6367], ["O", 0.3706, 0.8193, 0.7385], ["O", 0.4141, 0.9181, 0.8824]]}, "structure_after_r2scan": {"lattice_angstrom": [[11.361, 0.0, 0.0], [0.0, 11.361, 0.0], [0.0, 0.0, 34.701]], "sites_fractional": [["Ge", 0.9594, 0.9622, 0.4099], ["Ge", 0.262, 0.2496, 0.41], ["Ge", 0.0391, 0.5427, 0.4135], ["Ge", 0.2454, 0.7459, 0.3996], ["Ge", 0.4513, 0.9503, 0.4129], ["Ge", 0.7226, 0.2258, 0.409], ["Ge", 0.5424, 0.5608, 0.4122], ["Ge", 0.7563, 0.7557, 0.4004], ["Ge", 0.1236, 0.3768, 0.3742], ["Ge", 0.3736, 0.1138, 0.3706], ["Ge", 0.1135, 0.8771, 0.3669], ["Ge", 0.3836, 0.6231, 0.3662], ["Ge", 0.6274, 0.3889, 0.3745], ["Ge", 0.8618, 0.1146, 0.3689], ["Ge", 0.6127, 0.8762, 0.3684], ["Ge", 0.8891, 0.6242, 0.3677], ["Ge", 0.9972, 0.2491, 0.3306], ["Ge", 0.2464, 0.0003, 0.3274], ["Ge", 0.0, 0.7505, 0.3251], ["Ge", 0.2502, 0.4934, 0.3288], ["Ge", 0.5021, 0.2513, 0.331], ["Ge", 0.7421, 0.9958, 0.3264], ["Ge", 0.4998, 0.7502, 0.3254], ["Ge", 0.7542, 0.4994, 0.3287], ["Ge", 0.125, 0.125, 0.2865], ["Ge", 0.375, 0.375, 0.2865], ["Ge", 0.125, 0.625, 0.2865], ["Ge", 0.375, 0.875, 0.2865], ["Ge", 0.625, 0.125, 0.2865], ["Ge", 0.875, 0.375, 0.2865], ["Ge", 0.625, 0.625, 0.2865], ["Ge", 0.875, 0.875, 0.2865], ["Ge", 0.0, 0.0, 0.2455], ["Ge", 0.25, 0.25, 0.2455], ["Ge", 0.0, 0.5, 0.2455], ["Ge", 0.25, 0.75, 0.2455], ["Ge", 0.5, 0.0, 0.2455], ["Ge", 0.75, 0.25, 0.2455], ["Ge", 0.5, 0.5, 0.2455], ["Ge", 0.75, 0.75, 0.2455], ["Ge", 0.125, 0.375, 0.2046], ["Ge", 0.375, 0.125, 0.2046], ["Ge", 0.125, 0.875, 0.2046], ["Ge", 0.375, 0.625, 0.2046], ["Ge", 0.625, 0.375, 0.2046], ["Ge", 0.875, 0.125, 0.2046], ["Ge", 0.625, 0.875, 0.2046], ["Ge", 0.875, 0.625, 0.2046], ["Ge", 0.0, 0.25, 0.1637], ["Ge", 0.25, 0.0, 0.1637], ["Ge", 0.0, 0.75, 0.1637], ["Ge", 0.25, 0.5, 0.1637], ["Ge", 0.5, 0.25, 0.1637], ["Ge", 0.75, 0.0, 0.1637], ["Ge", 0.5, 0.75, 0.1637], ["Ge", 0.75, 0.5, 0.1637], ["Ge", 0.125, 0.125, 0.1228], ["Ge", 0.375, 0.375, 0.1228], ["Ge", 0.125, 0.625, 0.1228], ["Ge", 0.375, 0.875, 0.1228], ["Ge", 0.625, 0.125, 0.1228], ["Ge", 0.875, 0.375, 0.1228], ["Ge", 0.625, 0.625, 0.1228], ["Ge", 0.875, 0.875, 0.1228], ["Ge", 0.0062, 0.9925, 0.0802], ["Ge", 0.2503, 0.2472, 0.0807], ["Ge", 0.9959, 0.5058, 0.083], ["Ge", 0.2466, 0.7575, 0.0817], ["Ge", 0.4974, 0.0022, 0.0806], ["Ge", 0.7479, 0.2499, 0.0818], ["Ge", 0.5032, 0.5004, 0.0811], ["Ge", 0.7492, 0.7514, 0.0805], ["Ge", 0.1222, 0.38, 0.0443], ["Ge", 0.3785, 0.1287, 0.036], ["Ge", 0.1532, 0.8969, 0.0358], ["Ge", 0.3816, 0.6371, 0.0432], ["Ge", 0.6316, 0.3799, 0.0389], ["Ge", 0.8699, 0.1172, 0.0422], ["Ge", 0.6248, 0.8807, 0.0395], ["Ge", 0.8774, 0.6295, 0.0392], ["Ge", 0.9742, 0.2712, 0.0094], ["Ge", 0.3131, 0.0014, 0.98], ["Ge", 0.0257, 0.7492, 0.0057], ["Ge", 0.2708, 0.4905, 0.0093], ["Ge", 0.5215, 0.244, 0.9982], ["Ge", 0.7257, 0.0252, 0.9973], ["Ge", 0.488, 0.7711, 0.9991], ["Ge", 0.7768, 0.4828, 0.9978], ["Ta", 0.8635, 0.9117, 0.8267], ["O", 0.5808, 0.0998, 0.6551], ["O", 0.3851, 0.1354, 0.862], ["O", 0.2742, 0.256, 0.6608], ["O", 0.8199, 0.1488, 0.6875], ["Ta", 0.1053, 0.1163, 0.4887], ["O", 0.0439, 0.2055, 0.9685], ["O", 0.3776, 0.3858, 0.9917], ["Ta", 0.6695, 0.0635, 0.6982], ["O", 0.569, 0.7214, 0.9596], ["Ta", 0.9634, 0.228, 0.6949], ["O", 0.353, 0.0375, 0.6679], ["Ta", 0.9626, 0.6195, 0.8533], ["O", 0.2143, 0.1718, 0.805], ["O", 0.9858, 0.3069, 0.6471], ["O", 0.5571, 0.7196, 0.8751], ["O", 0.7882, 0.9249, 0.6898], ["O", 0.7071, 0.8652, 0.841], ["O", 0.8521, 0.8571, 0.4267], ["O", 0.2175, 0.2194, 0.5323], ["Ta", 0.849, 0.2113, 0.5009], ["O", 0.1023, 0.341, 0.7137], ["Al", 0.4982, 0.8092, 0.7097], ["Ta", 0.5712, 0.3739, 0.8468], ["O", 0.2442, 0.428, 0.8016], ["O", 0.3404, 0.382, 0.7366], ["O", 0.1575, 0.9767, 0.8584], ["O", 0.9581, 0.1033, 0.5213], ["O", 0.7985, 0.6787, 0.7235], ["O", 0.0204, 0.8022, 0.7126], ["O", 0.2351, 0.3033, 0.9291], ["O", 0.9253, 0.7508, 0.8235], ["O", 0.5335, 0.0279, 0.8159], ["O", 0.0273, 0.0186, 0.4524], ["O", 0.5008, 0.2959, 0.8021], ["Ta", 0.4246, 0.1819, 0.6498], ["O", 0.9252, 0.9049, 0.8814], ["O", 0.3011, 0.6809, 0.8139], ["Ta", 0.4871, 0.1518, 0.9035], ["O", 0.2196, 0.1652, 0.4513], ["O", 0.575, 0.94, 0.7183], ["O", 0.6242, 0.1836, 0.7323], ["O", 0.1057, 0.1811, 0.882], ["O", 0.9182, 0.2582, 0.7497], ["O", 0.8974, 0.2584, 0.903], ["O", 0.5799, 0.4433, 0.7438], ["Ta", 0.5481, 0.9037, 0.8514], ["O", 0.9916, 0.0067, 0.807], ["O", 0.4859, 0.2786, 0.4903], ["O", 0.3727, 0.3501, 0.4257], ["O", 0.6036, 0.16, 0.434], ["Ta", 0.6725, 0.5812, 0.7484], ["O", 0.4021, 0.1577, 0.7526], ["O", 0.5683, 0.6799, 0.7223], ["O", 0.2136, 0.8192, 0.6684], ["O", 0.0926, 0.6445, 0.9738], ["O", 0.4624, 0.8143, 0.659], ["Ta", 0.3854, 0.1088, 0.8036], ["O", 0.1519, 0.6474, 0.4267], ["O", 0.0243, 0.2702, 0.4825], ["O", 0.6959, 0.1349, 0.509], ["O", 0.6385, 0.2379, 0.8787], ["Ta", 0.0877, 0.1185, 0.832], ["O", 0.722, 0.526, 0.9527], ["O", 0.7672, 0.9695, 0.9506], ["O", 0.8538, 0.3624, 0.5191], ["O", 0.6557, 0.6239, 0.7988], ["O", 0.4929, 0.9845, 0.4609], ["Ta", 0.1817, 0.7566, 0.7215], ["Ta", 0.4928, 0.3, 0.7393], ["Al", 0.3338, 0.812, 0.7862], ["O", 0.402, 0.1819, 0.5974], ["Al", 0.5377, 0.6591, 0.8289], ["O", 0.0538, 0.4484, 0.9169], ["O", 0.1847, 0.5905, 0.7242], ["O", 0.1746, 0.807, 0.7706], ["Ta", 0.8968, 0.376, 0.7872], ["O", 0.8246, 0.8944, 0.7714], ["O", 0.6266, 0.1334, 0.9813], ["Ta", 0.6209, 0.6167, 0.919], ["O", 0.3426, 0.8427, 0.4256], ["O", 0.4462, 0.3393, 0.8831], ["O", 0.6447, 0.4995, 0.875], ["O", 0.8043, 0.0688, 0.8467], ["O", 0.04, 0.45, 0.7776], ["O", 0.4953, 0.2793, 0.9473], ["O", 0.4886, 0.2982, 0.6833], ["O", 0.3268, 0.9324, 0.5895], ["O", 0.4818, 0.5303, 0.9308], ["Ta", 0.8557, 0.8505, 0.9266], ["Ta", 0.0677, 0.2835, 0.9219], ["O", 0.1678, 0.112, 0.5992], ["O", 0.1968, 0.0079, 0.5207], ["Ta", 0.2403, 0.9036, 0.897], ["Ta", 0.8058, 0.2232, 0.8604], ["Ta", 0.1354, 0.5972, 0.9233], ["O", 0.579, 0.0164, 0.8924], ["O", 0.6566, 0.6599, 0.4267], ["Ta", 0.2133, 0.3866, 0.5415], ["O", 0.8065, 0.4724, 0.7562], ["Ta", 0.3723, 0.4057, 0.9336], ["Ta", 0.546, 0.1243, 0.4861], ["O", 0.8838, 0.3748, 0.9848], ["O", 0.1195, 0.5868, 0.8505], ["O", 0.8243, 0.2354, 0.4481], ["O", 0.1954, 0.7474, 0.9046], ["O", 0.076, 0.4701, 0.533], ["O", 0.7559, 0.7317, 0.9138], ["O", 0.1801, 0.3557, 0.5955], ["Ta", 0.288, 0.5379, 0.8367], ["O", 0.4756, 0.5412, 0.4586], ["O", 0.7376, 0.3294, 0.8218], ["O", 0.9732, 0.6606, 0.9059], ["O", 0.3659, 0.4481, 0.5348], ["O", 0.4836, 0.7954, 0.8089], ["Ta", 0.2979, 0.0748, 0.5584], ["Ta", 0.1855, 0.435, 0.746], ["O", 0.0759, 0.1252, 0.6788], ["O", 0.2278, 0.3997, 0.4819], ["Ta", 0.3912, 0.411, 0.4779], ["Ta", 0.8603, 0.8274, 0.7241], ["O", 0.892, 0.4846, 0.8372], ["Ta", 0.3341, 0.896, 0.6427], ["O", 0.4616, 0.5203, 0.832], ["O", 0.9669, 0.5071, 0.4559], ["O", 0.955, 0.2403, 0.8267], ["O", 0.2781, 0.5122, 0.8922], ["O", 0.1999, 0.9761, 0.9441], ["O", 0.3994, 0.0733, 0.9411], ["Al", 0.9859, 0.4195, 0.4957], ["O", 0.9533, 0.83, 0.9684], ["O", 0.3772, 0.8585, 0.977], ["O", 0.2562, 0.525, 0.9586], ["O", 0.3232, 0.9634, 0.7968], ["O", 0.436, 0.0801, 0.5284], ["Ta", 0.1385, 0.2369, 0.6319], ["O", 0.3581, 0.795, 0.7335], ["O", 0.3902, 0.8885, 0.8786]]}, "definitions": "The barrier for holes is the channel's valence edge less the insulator's, and that for electrons is the insulator's conduction edge less the channel's. By our own rule, the glass's valence edge passes over one filled level for every 20 anions, which in oxides usually puts it 0.2 to 0.7 eV under the highest, and with nitrogen can put it further. Its conduction edge passes over up to as many empty levels that are spread over fewer than ten atoms.", "run_times": ["r²SCAN and HSE06 on the channel's crystal in our DFT code (8 atoms): 44 s on 16 vCPUs (Intel Xeon).", "melt, quench and vibrations of the glass with PET-MAD, 6 runs (102 atoms): 797 to 1,451 s each on 4 vCPUs (AMD EPYC, Intel Xeon).", "r²SCAN relaxation of the glass in our DFT code, 6 runs (102 atoms): 92 to 294 s each on 16 vCPUs (AMD EPYC).", "levels of the glass in our DFT code, once with HSE06 and twice with dielectric-dependent PBE0, 6 runs (102 atoms): 207 to 438 s each on 16 vCPUs (AMD EPYC, Intel Xeon).", "melt and quench of the insulator on the channel with PET-MAD, 10 runs (226 atoms): 741 to 2,084 s each on 16 vCPUs (AMD EPYC, Intel Xeon).", "r²SCAN relaxation of the stack in our DFT code, 10 runs (226 atoms): 244 to 686 s each on 16 vCPUs (AMD EPYC, Intel Xeon)."]}